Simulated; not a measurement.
{"formula": "Hf6N", "space_group": "P-31c", "property": "Bader charges", "method": {"name": "r²SCAN, with Bader's analysis of the density", "program": "our DFT code", "known_error": "In our tests on over 100 crystals, our DFT code's and VASP's mean charges of an element differed by 0.01 e in the median, and by about 0.3 e at most, in perchlorates, where our DFT code's match a calculation with all the electrons."}, "notes": ["A Bader charge is not an oxidation state: in a salt it's usually smaller, and in an alloy it also counts how the atoms share the space.", "Our own script averages the atoms' charges, and gives any maximum of the density on a bond between two like atoms of a non-metal or metalloid to those atoms.", "Electrons between the atoms, as in an electride, count as an atom's unless the density has a maximum there.", "The values leave out spin–orbit coupling."], "structure": {"cell": {"a": 5.559, "c": 10.243}, "sites": [["Hf", "12i", 0.007, 0.34, 0.1218], ["N", "2c", "1/3", "2/3", 0.25]], "relaxed_in": "r²SCAN", "starting_structure": "a calculated one from the Open Quantum Materials Database"}, "values": {"mean_charges_e": {"Hf": 0.33, "N": -2.0}, "mean_basin_volumes_Å3": {"Hf": 20.9, "N": 11.6}}, "ground_state": {"method": "r²SCAN", "program": "our DFT code", "energy_above_hull_meV_per_atom": 0, "magnetic_order": "none"}, "run_times": {"this_property": ["Our DFT code, r²SCAN single point with Bader charges (14 atoms, 405 k-points): 27 s on 16 vCPUs (AMD EPYC)."]}}